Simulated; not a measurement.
{"formula": "CsK2In3Cl6", "space_group": "C2/m", "property": "spin–orbit splittings at the band edges", "method": {"name": "r²SCAN with spin–orbit coupling", "program": "dft", "known_error": "In our tests on 11 semiconductors with no atom heavier than tellurium, r²SCAN's split-off energies were typically 5% under the measured ones (in Carrier and Wei, arXiv:cond-mat/0403409), while its gaps are usually too narrow, and its spin splittings have had only one test against measurement (Sakano et al., arXiv:1205.3005)."}, "notes": ["The bands, and so the gap, were made self-consistent with spin–orbit coupling, with no atom moved.", "The crystal has an inversion, which with time reversal keeps every level twofold, so no band's spins are split.", "Coordinates of k are in the reciprocal axes of the conventional cell.", "The remaining notes are on the crystal's structure and ground state.", "The gap of a halide in r²SCAN+rVV10 is typically 25 to 35% too narrow, by our tests."], "structure": {"cell": {"a": 19.489, "b": 4.563, "c": 8.77, "beta": 94.07}, "sites": [["Cs", "2a", 0, 0, 0], ["K", "4i", 0.3255, 0, 0.6298], ["In", "2c", 0, 0, 0.5], ["In", "4i", 0.3368, 0, 0.1356], ["Cl", "4i", 0.1674, 0, 0.6222], ["Cl", "4i", 0.1958, 0, 0.1329], ["Cl", "4i", 0.4755, 0, 0.7246]], "relaxed_in": "r²SCAN+rVV10", "starting_structure": "a calculated one from the Alexandria database"}, "values": {"r²SCAN_gap_without_the_coupling_eV": 2.81, "r²SCAN_gap_with_the_coupling_eV": 2.79, "valence_top_at": "zone-boundary point k = (0.5, 0.5, −0.5)", "conduction_bottom_at": "zone-boundary point k = (1, 0, −0.5)", "valence_spin_splitting_meV": 0, "valence_spin_splitting_coefficient_α_eV_Å": 0, "conduction_spin_splitting_meV": 0, "conduction_spin_splitting_coefficient_α_eV_Å": 0}, "ground_state": {"method": "r²SCAN+rVV10", "program": "dft", "energy_above_hull_meV_per_atom": 97, "magnetic_order": "none"}, "notes_on_the_results": {"notes": ["Without the coupling, neither edge is a threefold level that lies clear of the other bands, so no split-off energy is given."]}, "run_times": {"this_property": ["r²SCAN single point, 2 runs (12 atoms): 13 s (24 k-points) and 20 s (120 k-points) on 4 vCPUs (Intel Xeon).", "r²SCAN single point with band energies (12 atoms, 24 k-points, bands at 80 k-points): 14 s on 16 vCPUs (Intel Xeon).", "r²SCAN single point with band energies (12 atoms, 24 k-points, bands at 27 k-points): 15 s on 4 vCPUs (Intel Xeon).", "r²SCAN+SOC single point with band energies (12 atoms, 24 k-points, with a search for the band edges over many further k-points): 13 s on 16 vCPUs (Intel Xeon).", "Together these used 10 vCPU-minutes."]}}